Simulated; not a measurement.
{"formula": "La6CP2", "space_group": "P2_1/c", "property": "plasma frequency and Fermi velocity", "method": {"name": "r²SCAN+rVV10", "program": "The DFT code and BoltzTraP2 26.3.1", "known_error": "In our tests on 28 metals, its plasma frequencies missed the measured ones by 13% in the median and were mostly too high, most of all in the magnets Fe and FeSn, at 1.7 and 2.6 times the measured."}, "notes": ["BoltzTraP2 interpolated the bands from 320 irreducible k-points. The sums over the Fermi surface are at 300 K, without spin–orbit coupling. The plasma frequency is Drude's, unscreened. All electrons are taken to have one mean free path λ, which isn't calculated. Correlations that make electrons heavier are left out.", "These are the figures of the magnetic order that is given, and can change much with that order."], "structure": {"cell": {"a": 6.602, "b": 7.802, "c": 11.626, "beta": 122.9}, "sites": [["La", "4e", 0.1139, 0.0294, 0.2503], ["La", "4e", 0.1956, 0.6976, 0.053], ["La", "4e", 0.3839, 0.1686, 0.0501], ["C", "2a", 0, 0, 0], ["P", "4e", 0.3199, 0.1213, 0.7502]], "relaxed_in": "r²SCAN+rVV10", "starting_structure": "a calculated one from the Alexandria database"}, "values": {"plasma_frequency_eV": 1.12, "rms_fermi_velocity_1e5_m_per_s": 1.61, "resistivity_times_mean_free_path_1e-16_ohm_m2": 67.1, "lowest_plasma_frequency_eV": 0.97, "highest_plasma_frequency_eV": 1.24, "resistivity_times_mean_free_path_along_best_axis_1e-16_ohm_m2": 53.8, "resistivity_times_mean_free_path_along_worst_axis_1e-16_ohm_m2": 83.3}, "ground_state": {"method": "r²SCAN+rVV10", "program": "dft", "energy_above_hull_meV_per_atom": 38, "magnetic_order": "antiferromagnetic"}, "notes_on_the_results": {"notes": ["The plasma frequency is 1.24 eV at 14° from the normal to the bc plane, 1.12 along b and 0.97 at 14° from c, with a root mean square of 1.12. On their own k-mesh, these sums have 0.52 states per eV and atom at the Fermi level.", "The resistivity times λ is 53.8 × 10⁻¹⁶ Ω m² at 12° from the normal to the bc plane, 70.7 along b and 83.3 at 12° from c, with a harmonic mean of 67.1.", "The remaining notes are on the crystal's structure and ground state.", "Each spin is spread over several atoms or lies between them. The spin density's absolute value adds up to 2.66 μB per formula unit, and the moments within atomic spheres, without their signs, to 0.09. The state that counts as parallel spins has a net moment of 2.17 μB per formula unit, though part of that state's own spin density is opposed, so that its absolute value adds up to 2.83. DFT often gives a metal weak moments that the real one lacks, so this one's may not be real."]}, "run_times": {"this_property": ["r²SCAN+rVV10 single point with band energies, 5 runs (18 atoms, 180 k-points, spin-polarised): from 5.2 min (bands at 126 k-points) to 20 min (bands at 52 k-points) on 16 vCPUs (Intel Xeon), summing to 55 min.", "BoltzTraP2, band interpolation and Boltzmann transport, 3 runs (18 atoms, 18 bands): from 4 s (320 irreducible k-points) to 6 s (126 irreducible k-points) on 16 vCPUs, summing to 16 s.", "Together these used 15 vCPU-hours."]}}